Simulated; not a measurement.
{"formula": "TiAt2", "space_group": "P-3m1", "property": "one free layer's structure and bands, and the energy to peel it off the crystal", "method": {"name": "r²SCAN+rVV10, with HSE06 for the gap that is marked so", "program": "dft", "known_error": "Layers with moments or a Hubbard U are all but untested against measurement, and in our tests of r²SCAN+rVV10 on others its exfoliation energies lay within the wide scatter of measurements for three crystals and 35% under the one measurement for a fourth, the gaps of 11 monolayers were on average a fifth narrower than tunnelling spectra give on a substrate (which itself narrows them), and the ionisation energies of three dichalcogenides were within 0.15 eV of the usual values on a substrate, so that with the narrow gaps their affinities came out 0.4 to 0.6 eV too large, while wide-gap BN's ionisation energy was 1.5 eV too small. Those tests were all without HSE06."}, "notes": ["The gap is called direct or indirect in the zone of the layer's magnetic cell.", "Here k is in the reciprocal vectors of the layer's cell.", "The layer's other figures leave out spin–orbit coupling.", "The free layer keeps the order of spins that it has within the crystal, and no other was tried.", "The crystal's spins or orbitals distort it. The bulk structure given here averages that out, but the layer keeps it, and its strain and contacts are counted from the distorted crystal.", "The layer was relaxed with about 14 Å of vacuum between its images, keeping its symmetry, and wasn't tested for distortions or unstable vibrations. Its cell is converged to about 0.3% by its stress, with any steps made between relaxations in fixed cells.", "The space group and the ground state are the bulk crystal's, as are the sizes of the errors in the later notes, though their warnings about the method hold for the layer too.", "The remaining notes are on the crystal's structure and ground state.", "Nearly all the compounds of At from which the hull is built are copies of like elements' compounds, so a missing competing phase is likelier than usual.", "Spin–orbit coupling, left out unless a result names it, is strong in At. In our r²SCAN tests it raised four astatides' formation energies by 0.2 eV per At atom, lowered KAtF₄'s by as much, and narrowed the astatides' gaps by up to 0.9 eV.", "A non-collinear magnetic order, of which none was calculated, may be lower.", "Without a U, the gap in r²SCAN+rVV10 of a compound with moments on an open d shell can be several times too narrow.", "r²SCAN+rVV10 can choose the wrong magnetic order, or give one to a crystal that really has none."], "caution": "Some of these results are doubtful; see the notes after them.", "structure": {"free_layer": {"layer_group_in_its_standard_setting": "p-3m1", "cell": {"a": 4.227, "b": 7.341, "gamma": 90.0}, "columns": ["element", "x", "y", "height_Å", "moment_within_its_sphere_μB"], "atoms": [["Ti", 0.0, 0.0, 0.0, -1.66], ["Ti", 0.5, 0.5, 0.0, 1.66], ["At", 0.0, 0.6657, -1.736, -0.01], ["At", 0.5, 0.1657, -1.736, 0.01], ["At", 0.0, 0.3343, 1.736, -0.01], ["At", 0.5, 0.8343, 1.736, 0.01]], "relaxed_in": "r²SCAN+rVV10"}, "bulk_crystal": {"cell": {"a": 4.233, "c": 6.988}, "sites": [["Ti", "1a", 0, 0, 0], ["At", "2d", "1/3", "2/3", 0.2485]], "relaxed_in": "r²SCAN+rVV10", "starting_structure": "a guess, made by putting other elements into another crystal's structure, with its cell estimated from like compounds, by learned potentials and a fit to DFT's volumes"}}, "values": {"exfoliation_energy_meV_per_Å2": 14.7, "exfoliation_energy_meV_per_atom": 76, "layer_band_gap_eV": 0.84, "layer_gap_is_direct": false, "layer_least_direct_gap_eV": 1.0, "layer_valence_top_at": "a point near k = (0.3, 0.28)", "layer_conduction_bottom_at": "Γ", "layer_band_gap_hse06_eV": 2.38, "layer_band_gap_with_spin_orbit_eV": 0.78, "layer_ionisation_energy_eV": 4.23, "layer_electron_affinity_eV": 3.39, "layer_magnetic_order": "antiferromagnetic", "layer_thickness_between_outermost_nuclei_Å": 3.47, "layer_strain_when_freed_percent": 0.0, "layer_spacing_in_the_crystal_Å": 6.99, "shortest_contact_between_layers_Å": 4.28}, "ground_state": {"method": "r²SCAN+rVV10", "program": "dft", "energy_above_hull_meV_per_atom": 0, "magnetic_order": "antiferromagnetic"}, "notes_on_the_results": {"notes": ["Where the edges lie is less sure than the gap, since other valleys may come close.", "In HSE06, by the DFT code, at the same positions and without spin–orbit coupling, the layer's gap is 2.38 eV. The crystal's gap in HSE06 is 2.28 eV.", "In the DFT code's r²SCAN+rVV10, the layer's gap is 0.78 eV with spin–orbit coupling and 0.84 eV without. The gaps alone don't show whether it has inverted the bands. The run with the coupling was started with the spins along the layer's normal.", "The cell given is the layer's magnetic one, with 2 times the area of its chemical cell.", "The shortest contact between the crystal's layers is At–At, which may be partly a chemical bond, unlike those in the van der Waals crystals of our tests.", "The remaining notes are on the crystal's structure and ground state.", "One compound that might be among its lowest competing phases, Ti₇At₁₆ (structure by analogy, space group Pnnm, with 46 atoms in its primitive cell), went uncalculated, so the energy above the hull may be too low.", "In its magnetic order, a distortion strains the crystal by up to 0.2%, which is averaged out in the structure that is given."]}, "run_times": {"this_property": ["r²SCAN+rVV10 single point, 5 runs (6 atoms, 240 k-points, spin-polarised): 17 to 62 s each on 16 vCPUs, summing to 2.4 min.", "r²SCAN+rVV10 single point, 2 runs (6 atoms, 40 k-points, spin-polarised, cell with vacuum): 80 s to 3.5 min each on 4 vCPUs (Intel Xeon).", "r²SCAN+rVV10 relaxation in a fixed cell, 3 runs (6 atoms, 40 k-points, spin-polarised, cell with vacuum): from 67 s (3 steps) to 95 s (2 steps) on 16 vCPUs, summing to 4.0 min.", "r²SCAN+rVV10 single point with band energies, 5 runs (6 atoms, spin-polarised, cell with vacuum): from 23 s (24 k-points, bands at 15 k-points) to 96 s (40 k-points, bands at 101 k-points) on 16 vCPUs, summing to 3.6 min.", "HSE06 single point with band energies, 2 runs (6 atoms, spin-polarised): 44 s (45 k-points, bands at 10 k-points) and 71 s (18 k-points, bands at 5 k-points) on 16 vCPUs (AMD EPYC).", "r²SCAN+rVV10+SOC single point with band energies, 2 runs (6 atoms, 24 k-points, cell with vacuum): 2.1 min (bands at 15 k-points) and 12 min (with a search for the band edges over many further k-points) on 16 vCPUs (AMD EPYC).", "Together these used 7.2 vCPU-hours."]}}